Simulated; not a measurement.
{"formula": "Ba2ScAg3Bi4", "space_group": "P-4m2", "property": "orbital make-up of the electronic states", "method": {"name": "r²SCAN+rVV10, with Löwdin's projections of the states", "program": "our DFT code", "known_error": "In our tests on 61 crystals, our DFT code and VASP agreed within 0.05 eV on a centre and 1 point on a share nine times in ten, but another choice of orbitals often changes a share by 10 to 60% of itself, and typically moves a centre by 0.1 eV, or by 0.3 for an early metal's d and 0.7 for a metal's p."}, "notes": ["Our DFT code projects the states on free atoms' orbitals, made orthogonal by Löwdin's method, and our own script averages over energy, so counts and shares are approximate.", "A shell's centre is the mean energy of the middle 80% of its filled states, over all its element's atoms, and its marks are the means around their 10% and 90% points. Its count includes its share of the bonds, so a formally empty shell has one too.", "Energies are from the Fermi level, and states are counted down to −12 eV, or −17 for Ba 5p, Sc 3d, Bi 6s and Bi 6p. A shell may have gaps between its marks, so its centre is a mean and needn't be a level. Weight in a distant band can pull a mark far out, and the centre too.", "Densities of states are of both spins, and are converged to about 5%, except beside narrow peaks and in dips. Those at the Fermi level are averaged over about 0.1 eV, so beside a steep edge they take in its tail.", "The rest of the states lies in shells that aren't named, such as most elements' outer s, or in no orbital, as between the atoms. Most metals' empty p shells aren't projected on, so their neighbours' counts and shares take in part of that weight.", "The empty d shell of Ba is projected on for the shares, and not for the counts.", "The d shells of Ba and Sc are wide enough to take in part of the neighbours' states, so their weight in the filled states and at the Fermi level can be too high.", "These states are calculated without spin–orbit coupling, which would split Ba 5p and Bi 6p."], "caution": "The crystal's structure or ground state is in some doubt; see the notes after the results.", "structure": {"cell": {"a": 4.963, "c": 12.024}, "sites": [["Ba", "2g", 0, 0.5, 0.2682], ["Sc", "1a", 0, 0, 0], ["Ag", "1b", 0.5, 0.5, 0], ["Ag", "2g", 0, 0.5, 0.6291], ["Bi", "1c", 0.5, 0.5, 0.5], ["Bi", "1d", 0, 0, 0.5], ["Bi", "2g", 0, 0.5, 0.8648]], "relaxed_in": "r²SCAN+rVV10", "starting_structure": "a calculated one from the Alexandria database"}, "values": {"filled_shells": {"Ba 5p": {"electrons_per_atom": 6.0, "centre_eV": -14.6, "lower_mark_eV": -14.7, "upper_mark_eV": -14.3}, "Sc 3d": {"electrons_per_atom": 1.8, "centre_eV": -2.01, "lower_mark_eV": -5.8, "upper_mark_eV": -0.1}, "Ag 4d": {"electrons_per_atom": 9.8, "centre_eV": -5.38, "lower_mark_eV": -5.8, "upper_mark_eV": -4.4}, "Bi 6s": {"electrons_per_atom": 1.8, "centre_eV": -11.5, "lower_mark_eV": -12.2, "upper_mark_eV": -7.4}, "Bi 6p": {"electrons_per_atom": 4.1, "centre_eV": -3.01, "lower_mark_eV": -5.7, "upper_mark_eV": -1.3}}, "states_at_the_fermi_level_per_eV_per_atom": 0.42, "mean_states_per_eV_per_atom_in_ranges_from_the_fermi_level": {"−1.5 to 0 eV": 0.25, "−0.3 to 0 eV": 0.3, "0 to 0.3 eV": 0.55, "0 to 1.5 eV": 0.77}, "shares_at_the_fermi_level_percent": {"Sc 3d": 41, "Ba 5d": 21, "Bi 6p": 18, "Bi 6s": 2, "Ag 4d": 2, "the rest": 16}, "states_at_the_fermi_level_per_eV_per_atom_of_its_element": {"Ba 5d": 0.43, "Sc 3d": 1.7, "Ag 4d": 0.031, "Bi 6s": 0.026, "Bi 6p": 0.19}}, "ground_state": {"method": "r²SCAN+rVV10", "program": "our DFT code", "energy_above_hull_meV_per_atom": 85, "magnetic_order": "ferromagnetic", "kind_of_order_is_decided_in_this_method": false}, "notes_on_the_results": {"notes": ["Within 1.5 eV of the Fermi level the density of states, per eV and atom and averaged over about 0.1 eV, is highest (1.08) at +1.10 eV. Within 1.5 eV of the Fermi level it is lowest (0.13) at −1.15 eV.", "The remaining notes are on the crystal's structure and ground state.", "The magnetic order is undecided, since the lowest states are too close to rank with confidence. DFT often gives a metal weak moments that the real one lacks, so this one's may not be real."]}, "run_times": {"this_property": ["Our DFT code, r²SCAN+rVV10 single point with density of states, 2 runs (10 atoms, 147 k-points, 1,014-point k-mesh for the density of states, spin-polarised): 58 to 63 s each on 16 vCPUs (AMD EPYC).", "Of these, the runs added for the analysis of the shells (methods run: r²SCAN+rVV10) used 17 vCPU-minutes.", "Of these, the runs added for the analysis of the Fermi level (methods run: r²SCAN+rVV10) used 15 vCPU-minutes.", "A calculation may also rest on runs that weren't added for it."]}}